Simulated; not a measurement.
{"material": "A free film of monoclinic (P2₁/c) HfO2 with (111) faces, 5 layers of cations thick, at its crystal's own lattice, bare", "series": ["A free film of HfO2 with faces that come from the fluorite cube's {111}, 5 layers of cations thick, at its crystal's own lattice, bare. What changes is the phase and its face.", "A free film of HfO2, about 1.5 nm thick, at its crystal's own lattice, bare. What changes is the phase and its face.", "A free film of a compound in the phase monoclinic (P2₁/c) with (111) faces, 5 layers of cations thick, at its crystal's own lattice, bare. What changes is the compound.", "A free film of monoclinic (P2₁/c) HfO2 with (111) faces, at its crystal's own lattice, bare. What changes is the thickness.", "A free film of monoclinic (P2₁/c) HfO2 with (111) faces, 5 layers of cations thick, bare. What changes is the strain.", "A free film of monoclinic (P2₁/c) HfO2 with (111) faces, 5 layers of cations thick, at its crystal's own lattice, with both faces ended alike. What changes is the ending.", "A free film of monoclinic (P2₁/c) HfO2 with (111) faces, 5 layers of cations thick, at its crystal's own lattice, bare. What changes is the cell, in which a larger one allows more reconstructions."], "method": "Plane-wave PAW DFT in VASP 6.6.1, with static nuclei and a 600 eV cutoff, on a neutral periodic film of Hf20O40 with 14 Å of vacuum and a dipole correction. It was cut from the crystal's r²SCAN+rVV10 structure (indexed on a cell of 5.087, 5.183 and 5.249 Å at 90.0°, 99.3° and 90.0°), with a face of 7.262 × 7.377 Å at 114.9°. Energies are on a 1×2 k-mesh that is shifted off Γ. Levels are on a 2×2 one with Γ, which can miss a band's edge, and so are HSE06's energies, as differences from r²SCAN+rVV10's. One-shot HSE06 is HSE06's energy and levels on r²SCAN+rVV10's orbitals, without self-consistency. There is no vibrational energy, substrate or electrode. The learned potential PET-MAD, with an electrostatic term of ours, relaxed 272 arrangements of a face on 1 cut between the layers of cations, with the inside held, and then 10 whole films. It also relaxed 3 starts made from the forms that like films take at another thickness or strain, in a smaller cell or in a like compound. With steps from PET-MAD, r²SCAN+rVV10 relaxed 1 structure. No larger cell was searched, and no other phase unless this film or a like one fell into it. Every atom was free, with no symmetry. The other functionals' values are single points on that structure and on its crystal's. By our own marks, a film keeps its phase if at most a twentieth of its middle layers' bonds break, as few are new, and as vectors they lie within 0.42 Å of the crystal's on average. A bond that moves by over 1.2 Å counts as broken.", "known_errors": ["r²SCAN+rVV10's bare surface energies, as means over Wulff shapes, against 17 measured on oxides, nearly all by calorimetry on powders: 28% off on average (our mark is 25%), and 7 are too large in size; the changes between them are 79% off (mark 50%), and 37 of 49 go the right way. This missed our marks. The measurements disagree too: monoclinic ZrO2 has 3.45 J/m² by its heat of solution (Radha et al., 2009), and 1.93 by that of adsorbing water (Drazin and Castro, 2015).", "r²SCAN+rVV10's shifts of the outer atoms, against 18 from diffraction on TiO2, Al2O3, MgO and ZnO: 64% off on average (our mark is 40%), and 12 are too large in size; 16 of 18 have the right sign. This missed our marks.", "The crystals' ionisation energies in HSE06, one-shot or self-consistent, against 9 from photoemission on oxides and GaN: 7% off on average (our mark is 10%), and 3 are too large in size; the changes between them are 71% off (mark 50%), and 24 of 27 go the right way. This missed our marks.", "A search with twice the effort, from another seed, found a lower form, by over 0.02 J/m², in 0 of 40 bare films that keep their phase. The largest gain was 0.00 J/m², or 0% of their mean surface energy.", "The records give the forms so found, but a film with no such start may have missed as much.", "In PBEsol, Quantum ESPRESSO's energies for each area differ from VASP's by 1.1% on average, in 82 of our bare films.", "On average over the 348 of our bare HfO2 films that had both, one-shot HSE06 differs from self-consistent HSE06 by 0.3% in the energy for each area, +0.05 eV (+0.6%) in the ionisation energy and +0.13 eV (+2.5%) in the gap.", "Another code, our DFT code, with its own PAW files, puts the polar, antipolar and tetragonal crystals' r²SCAN+rVV10 energies over the monoclinic's within 2.1 meV per cation of VASP's, and within 3.5%."], "thickness_at_the_crystal's_density_nm": 1.41, "r²SCAN+rVV10_phase": "Of the 56 bonds that its middle has as cut, it has broken 0, and it has made 0 new. As vectors they lie 0.05 Å from the crystal's. The coordination there is 6.7. So it keeps its phase.", "energies": {"about": "The film's energy over that of its crystal, for the area of its two faces, so it's their mean.", "surface_energy_J_per_m2": {"r²SCAN+rVV10": 1.73, "r²SCAN": 1.487, "PBEsol": 1.401, "LDA": 1.644, "one-shot HSE06": 1.351, "spread_as_percent_of_the_main_value": 22}, "the_compound's_usual_phase": "monoclinic (P2₁/c)", "the_film's_energy_over_that_phase's_crystal_meV_per_cation": {"r²SCAN+rVV10": 524.6, "r²SCAN": 451.0, "PBEsol": 425.0, "LDA": 498.6, "one-shot HSE06": 409.7}}, "r²SCAN+rVV10_stress": {"about": "The film's stress beyond its crystal's, as the mean of its two faces. It's positive where a face would shrink, and x is along the cell's first axis.", "surface_stress_N_per_m": {"xx": 4.84, "yy": 2.11, "xy": -1.43}}, "levels_eV": {"the_top's_vacuum_over_the_bottom's": {"r²SCAN+rVV10": 0.0, "r²SCAN": 0.0, "PBEsol": 0.0, "LDA": 0.0}, "about_the_edges": "Against the vacuum beside each face. The film's own edges are its last filled and first empty levels, wherever in the film they lie. The crystal's edges are those of the bulk, placed by the mean potential at the middle layers' cations, so they leave out surface states and confinement.", "the_film's_own_edges": {"r²SCAN+rVV10": {"top": {"ionisation_energy": 7.18, "electron_affinity": 2.64}, "bottom": {"ionisation_energy": 7.18, "electron_affinity": 2.64}, "gap": 4.54}, "one-shot HSE06": {"top": {"ionisation_energy": 7.93, "electron_affinity": 2.17}, "bottom": {"ionisation_energy": 7.93, "electron_affinity": 2.17}, "gap": 5.76}}, "the_crystal's_edges": {"r²SCAN+rVV10": {"top": {"ionisation_energy": 7.36, "electron_affinity": 2.81}, "bottom": {"ionisation_energy": 7.36, "electron_affinity": 2.81}, "gap": 4.56}, "one-shot HSE06": {"top": {"ionisation_energy": 8.1, "electron_affinity": 2.35}, "bottom": {"ionisation_energy": 8.1, "electron_affinity": 2.34}, "gap": 5.75}}}, "r²SCAN+rVV10_structure": {"about": "Coordinations are Hoppe's effective ones, with their weighted bond lengths. An anion's charge is Bader's, with its hydrogens'. A face's anions are those down to 1.2 Å under its outer layer of cations.", "space_group_within_0.05_A": "P-1", "its_cut_leaves_two_like_faces": true, "the_crystal": {"coordination": 6.8, "bond_A": 2.125, "bader_charge_e": 2.65, "anions": ["4 O on 3 cations at 2.08 Å, -1.30 e", "4 O on 4 cations at 2.19 Å, -1.35 e"]}, "layers_of_cations_from_the_top": {"coordination": [5.6, 6.7, 6.7, 6.7, 5.6], "bond_A": [2.1, 2.122, 2.122, 2.122, 2.1], "bader_charge_e": [2.62, 2.65, 2.65, 2.65, 2.62]}, "spacings_between_them_A": [2.803, 2.815, 2.815, 2.802], "their_changes_from_the_crystal's_percent": [-0.3, 0.2, 0.2, -0.3], "each_face's_anions_and_any_foreign_ones_inside": {"top": ["2 O on 2 cations at 1.99 Å, -1.26 e", "4 O on 3 cations at 2.14 Å, -1.33 e", "2 O on 4 cations at 2.20 Å, -1.34 e"], "bottom": ["2 O on 2 cations at 1.99 Å, -1.26 e", "4 O on 3 cations at 2.14 Å, -1.33 e", "2 O on 4 cations at 2.20 Å, -1.34 e"]}, "cell_A": [[7.262, 0.0, 0.0], [-3.105, 6.691, 0.0], [0.0, 0.0, 27.4]], "fractional_positions": {"O": "0.3295 0.2478 0.7454; 0.9753 0.3509 0.7358; 0.5273 0.9727 0.7331; 0.9520 0.8469 0.7263; 0.1806 0.6752 0.6869; 0.5786 0.5412 0.6851; 0.1145 0.1642 0.6680; 0.7577 0.2690 0.6627; 0.7034 0.9114 0.6441; 0.3475 0.0110 0.6368; 0.8958 0.6490 0.6287; 0.2984 0.4980 0.6218; 0.5348 0.3353 0.5836; 0.9355 0.1790 0.5762; 0.4817 0.8236 0.5694; 0.1378 0.9269 0.5598; 0.0540 0.5620 0.5435; 0.7117 0.6701 0.5348; 0.2592 0.3187 0.5245; 0.6575 0.1601 0.5186; 0.9003 0.9934 0.4814; 0.2987 0.8348 0.4755; 0.8461 0.4834 0.4652; 0.5038 0.5915 0.4566; 0.4200 0.2265 0.4402; 0.0762 0.3299 0.4306; 0.6224 0.9745 0.4238; 0.0231 0.8182 0.4164; 0.2594 0.6555 0.3782; 0.6621 0.5044 0.3713; 0.2104 0.1424 0.3632; 0.8546 0.2421 0.3559; 0.8001 0.8844 0.3373; 0.4434 0.9892 0.3320; 0.9793 0.6122 0.3149; 0.3772 0.4781 0.3131; 0.6059 0.3065 0.2737; 0.0305 0.1805 0.2669; 0.5825 0.8024 0.2642; 0.2285 0.9056 0.2546", "Hf": "0.2686 0.9946 0.7108; 0.8052 0.0565 0.7085; 0.2670 0.4300 0.7019; 0.8622 0.5439 0.6990; 0.6174 0.6446 0.6103; 0.1867 0.7172 0.6058; 0.6502 0.1194 0.5996; 0.2116 0.1883 0.5953; 0.9807 0.3049 0.5051; 0.5472 0.3798 0.5028; 0.0107 0.7737 0.4972; 0.5772 0.8486 0.4949; 0.3463 0.9652 0.4047; 0.9078 0.0340 0.4004; 0.3712 0.4362 0.3942; 0.9404 0.5088 0.3897; 0.6956 0.6095 0.3010; 0.2908 0.7233 0.2981; 0.7526 0.0968 0.2916; 0.2893 0.1588 0.2892"}}, "run_times": ["a crystal's r²SCAN+rVV10 relaxation in VASP, with steps from PET-MAD (12 atoms): 473 s on 16 vCPUs (AMD EPYC).", "a search of the faces with the learned potential PET-MAD, 2 runs (60 atoms): 140 to 266 s each on 16 vCPUs (AMD EPYC, Intel Xeon).", "a film's r²SCAN+rVV10 relaxation in VASP, with steps from PET-MAD (60 atoms): 1,004 s on 16 vCPUs (AMD EPYC).", "relaxations with the learned potential PET-MAD (60 atoms): 54 s on 8 vCPUs (AMD EPYC).", "a film's single points in VASP, in r²SCAN+rVV10, r²SCAN, PBEsol and the LDA, with Bader's charges by critic2 (60 atoms): 888 s on 16 vCPUs (AMD EPYC).", "a film's one-shot HSE06 single point in VASP, after one in r²SCAN+rVV10 (60 atoms): 1,817 s on 16 vCPUs (AMD EPYC).", "a crystal's single points in VASP, in r²SCAN+rVV10, r²SCAN, PBEsol and the LDA, with Bader's charges by critic2 (12 atoms): 330 s on 8 vCPUs (AMD EPYC).", "a crystal's one-shot HSE06 single point in VASP, after one in r²SCAN+rVV10, 2 runs (12 atoms): 135 to 345 s each on 8 vCPUs (AMD EPYC).", "a crystal's single points in VASP, in r²SCAN+rVV10, r²SCAN, PBEsol and the LDA, with Bader's charges by critic2 (12 atoms): 176 s on 16 vCPUs (AMD EPYC)."]}